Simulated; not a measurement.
{"formula": "Gd2Ag2SeS3", "space_group": "Cm", "property": "altermagnetism and spin splitting", "method": {"name": "r²SCAN", "program": "dft", "known_error": "Its classing of a given order agreed with a second analysis for all 137 antiferromagnets in our tests, so it is as sure as the calculated order and structure."}, "notes": ["The remaining notes are on the crystal's structure and ground state.", "The gap in r²SCAN is typically 20 to 30% too narrow, by our tests.", "r²SCAN can choose the wrong magnetic order, or give one to a crystal that really has none."], "structure": {"cell": {"a": 9.518, "b": 9.276, "c": 4.189, "beta": 90.95}, "sites": [["Ag", "4b", 0, 0.2504, 0], ["Gd", "2a", 0.2549, 0, 0.2551], ["Gd", "2a", 0.7401, 0, 0.7887], ["Se", "2a", 0.9508, 0, 0.2967], ["S", "2a", 0.5471, 0, 0.2756], ["S", "4b", 0.2483, 0.1999, 0.7597]], "relaxed_in": "r²SCAN", "starting_structure": "a calculated one from the Open Quantum Materials Database"}, "values": {"is_altermagnet": false, "largest_spin_moment_within_a_sphere_μB": 6.96}, "ground_state": {"method": "r²SCAN", "program": "dft", "energy_above_hull_meV_per_atom": 24, "magnetic_order": "antiferromagnetic"}, "notes_on_the_results": {"notes": ["In the calculated order, spins are opposed in all of the Gd1–Gd1 pairs at 4.19 Å and in all of the Gd2–Gd2 pairs at 4.19 Å. An element's sites are numbered as they come in the structure. The real crystal's pattern can be another.", "It isn't an altermagnet, since a translation takes one spin's atoms to the other's, which makes the two spins' bands the same at every k-point. None of the orders that were searched is one."]}}